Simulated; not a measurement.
{"film": "NiAl", "face": "NiAl(110)", "precursor": "Ni(CH2CHCH2)Cp", "co_reactants": ["AlCl3", "H2"], "abbreviations": {"CpH": "cyclopentadiene, C5H6", "Cp": "cyclopentadienyl, C5H5"}, "about": "A calculated cycle of thermal atomic layer deposition (ALD), in growth on one face of the film itself, so it says nothing of nucleation on another material. Its values are calculated, and use a measurement only where they say so. The precursor and the process may never have been tried, and volatility wasn't calculated. * marks an adsorbed species, (g) a gas and (s) a solid. Formulas show which atoms are joined, and no multiple bonds.", "caveat": "In rev-vdW-DF2's tests of this slab with Cl, CO and an adatom, a finer k-mesh than the energies' moved an energy of adsorption by up to 0.02 eV (1.2%), a wider cell (where the site was the same) by 0.01 eV (1.1%), and more held layers by 0.04 eV (2.9%), where the percentages are of those energies' mean size.", "series": ["Thermal ALD on NiAl(110) with AlCl3 and then H2, in which the metal's precursor changes", "Thermal ALD on NiAl(110) from Ni(CH2CHCH2)Cp, in which the co-reactant changes", "Thermal ALD from Ni(CH2CHCH2)Cp and AlCl3 and then H2, in which the film or its face changes"], "conditions": "Ni(CH2CHCH2)Cp at 10 Pa for 2 s, then AlCl3 at 100 Pa for 10 s, then H2 at 100 Pa for 10 s, each followed by 5 s in vacuum. Single AlCl3 units are in equilibrium with larger molecules, which are taken to land as such units with no barrier.", "method": {"slab": "The slab was cut from the crystal at rev-vdW-DF2's lattice (a = 2.881 Å), and is 6.2 Å thick, with its lowest 50% of atoms held and Al and Ni outermost. In rev-vdW-DF2 it had the lowest surface energy of 8 endings of 5 low-index faces that aren't polar, each in its smallest cell, at chemical potentials midway between those of the film's equilibria with its two neighbouring solids.", "dft": "Plane-wave PAW DFT in our DFT code. Each adsorbed fragment and each step was calculated alone on a slab about 11 to 14 Å wide. Learned potentials proposed poses and paths, and rev-vdW-DF2 gave the structures and the adsorbates' harmonic vibrations. r²SCAN+rVV10, optB88-vdW and RPBE are single points on those. optB88-vdW is close kin to rev-vdW-DF2, so their agreement shows little. RPBE has no dispersion, and can leave a molecule unbound on those structures, which acts as a false barrier to its landing, so its kinetics means little for bulky precursors.", "network": "The steps were listed by rule: the loss of each ligand, the scissions of small fragments, chosen transfers of H and of ligands, and the ways to volatile products. A step outside that list may be faster. A metal complex or silane that any of our cycles doses is taken only in the pose in which it lands, even where a step makes it on the face. Some have a form that is lower by 0.2 to about 2 eV, so such a step can be far too slow. A larger ligand breaks down only by the one or two routes that a rough search with the learned potential PET-MAD found easiest, and takes H in one order. That choice matters: for one Ru precursor, adding other cycles' carbon fragments cut the growth 7 to 600 times, and the precursor's own deposition thousands of times. The co-reactant by itself runs on all this cycle's steps, which depend on the precursor's ligands, so its own deposit, and whether growth counts as self-limited, can differ greatly between cycles on one face.", "rates": "Harmonic transition-state theory, on the adsorbates' own modes less a saddle's lowest, with those under 50 cm⁻¹ raised to that, and ideal gases with their full entropy. There's no tunnelling, and equivalent paths count once. Diffusion and a molecule's landing in its adsorbed state are assumed to have no barrier. An atom joins or leaves a solid, with no barrier, as a bare adatom. On a flat face a lone one usually lies well above the solid, so the last ligand may leave more easily at a real step or island. A metal atom can also do so with one of the face's O, as at a kink, and in a further run with one halogen. Either can give etching, which may or may not be real. Where DFT's layers of a compound film's own elements, or of Al or Zn, gather into islands, atoms also pass straight between those and the solids, which can speed etching as well as growth, though a step's values are a lone adatom's. Other atoms first have to leave theirs.", "simulation": "Our own mean-field rate equations, with 15 sites a nm² and nothing fitted to measurements, ran from the clean face for up to 100 cycles. Residues can go on building up for thousands, so even a growth that isn't marked as still changing may later fall, or stop. By-products never return, one with a metal, Si or B but no C or H leaves no faster than its vapour pressure in that functional allows (where it isn't also a reactant, and the calculated solids and 100 Pa of O2 can make it up; RPBE's is often many powers of ten above the others', and can give false etching), and the face keeps its structure. In a cycle, residues stay on top and block the face, and a solid that their chemical potentials favour is only noted. The precursor was also run by itself, on the steps that all its cycles on this face share, and once more with its metal's carbides, nitrides, oxides and phosphides free to grow and one atomic layer of the film within reach. Any carbon of its own can also become graphite, with no barrier, in a third such run, and in no other. In those three its own O, and its N except on a nitride, are crowded as its other fragments are. No other solid has a surface of its own, so the model can miss the growth of an oxide that ends a real window. The cycles ended sooner only where they repeated exactly, or were very slow to integrate. Any others are marked as still changing if their deposit varied by over 5% plus 0.005 atoms a nm² in the last 30, unless they swing. A swing's mean can depend on the time steps. The metal and each calculated compound of the film's two elements can grow, with no barrier to nucleation or to mixing, though a bare metal atom reaches a compound only through its pure solid, and one atomic layer of the earlier film can react in each cycle, or in the whole of a reactant's run by itself. Many windows rest on that depth. Bare foreign adatoms that are under 1e-20 a site name no solid, unless the face also holds islands of them, or bare carbon chains.", "crowding": "A fragment's binding weakens as in DFT's layers of it, or of one with the same two or more atoms other than H, and steeply beyond the densest, which a small cell can make too sharp for a large ligand. Any other, and NH3, is raised by the layer's spreading pressure times its van der Waals footprint, and if it's volatile by at most its binding. Any attraction in DFT's layers is left out, unless single atoms gather into islands. A gas with a calculated vapour pressure counts as volatile above 1e-4 Pa, a sharp switch that can itself start or stop the growth. Only this cycle's own layers lend their curves, so another cycle on this face may crowd the same fragment differently. A molecule that may lie on top of the layer takes almost no room, so one that evaporates slowly can pile up past a layer. A metal complex's saddle is raised as its reactants are, and any other by the mean of its two sides. There are no hydrogen bonds between unlike species, so NH3 and H2O are hindered too much. In 5678 of our rev-vdW-DF2 calculations of a fragment or a saddle in a layer of another, made after this rule was chosen, the mean rise was 0.52 eV, and 0.80 eV by this rule, whose mean error was 0.50 eV (77% of the rises' mean size). 40% of those layers were of O, CO, Cl or F, and 75% on pure metals. A full layer can jam, since a step's products need their whole size in it, which can give a false lack of growth. Growth can be very sensitive to those sizes: making one residue 7% smaller cut one cycle's a hundredfold, and giving fragments that differ only in H their own sizes, in place of one, moved some onsets by over 200 K, in several functionals alike. The model also assumes that H crowds only H, that bare metal atoms crowd only each other, that a co-reactant's own O, N, halogen, Si, B, Al or Zn species crowd only each other (but for O beside a halide or oxide precursor), and that all the rest crowd each other. In DFT's layers those groups do crowd each other. The assumption stands in for a real layer's defects and for reactions on top of it, so the groups' amounts can add up to more than a real face holds. One further run has a single group. Where a layer was calculated in two cells, and its lone fragment binds more strongly in the wider one than in the narrower, that gain is left out, as is any smaller repulsion."}, "checks_against_measurements": ["This model missed our pass mark against published processes (70% of each outcome right, and temperatures within 50 K, better than guessing their median and 75% in order). So did an earlier version, whose cases guided its changes. It ran at its own doses, on flat faces, and is fitted to no case, but wasn't built blind to any. Growth counted, self-limited or not, at any temperature that the paper tried, unless one foreign solid stayed favoured. The figures are rev-vdW-DF2's. Its new cases are too few for a pass. Of 6 processes that grew the metal, it grew it in 3, but all of those are just old cases with one more dose. In 6 that grew an oxide or a nitride, it grew no metal, but nothing else either. For 7 precursors, its temperatures of decomposition were a mean 219 K from the published ones (42% of the absolute temperature; +162 K with its sign), or 120 K (23%; +40 K) if their carbon can become graphite, against 85 K for guessing their median. Many of the published ones are only upper bounds, and one is disputed. On the old cases, which are no test of the changes, it grew the metal in 19 of the 24 that did (RPBE in 4, and rev-vdW-DF2 in 2 if every adsorbate crowds every other), and wrongly in 3 of the 11 that didn't. It was off by 78 K (16%; +58 K) in 18 lowest reported temperatures of growth, against 47 K for guessing, and by 267 K (50%; +255 K) in 8 of decomposition, or 126 K (24%; +37 K) with graphite, against 86 K. Temperatures outside 50 to 650 °C count as those ends, and without graphite 9 of the 15 precursors didn't decompose below 650 °C. Most of the processes that grew the metal burn the ligands of Ru, Rh or Ir, and none confirms the model's growth from a chloride, or of a silicide or an aluminide.", "Against the tabulated enthalpies of 26 whole reactions of 12 precursors (halides, carbonyls and RuO₄), for each molecule of precursor, the mean absolute error was 1.57 eV (47% of the mean size) in rev-vdW-DF2, 1.59 (47%) in r²SCAN+rVV10, 1.94 (57%) in optB88-vdW and 1.76 (52%) in RPBE. Every one was too far uphill in every method, so the methods' spread doesn't show this error. VASP repeated three of them in all but RPBE, and was a further 0.05 to 0.36 eV uphill (2% to 13% of the error). In rev-vdW-DF2, 93 differences between them of over 0.3 eV (5.1 on average) were 15% off, and 95% had the right sign. So rev-vdW-DF2 missed our pass mark (0.5 eV and 15%). For 3 that burn two precursors' ligands, the mean absolute error was 5.53 eV (8.9% of the mean size) in rev-vdW-DF2, 4.46 (7.1%) in r²SCAN+rVV10, 5.67 (9.1%) in optB88-vdW and 4.88 (7.8%) in RPBE. So rev-vdW-DF2 missed our pass mark (the same).", "Against 15 barriers of small molecules on Ru, Rh, Ir and NiAl, derived from measurements (three are those of functionals that match molecular beams, one of them RPBE), the mean absolute error was 0.41 eV (46% of the mean size) in rev-vdW-DF2, 0.50 (55%) in r²SCAN+rVV10, 0.35 (39%) in optB88-vdW and 0.16 (18%) in RPBE. On average rev-vdW-DF2 put the 7 from the gas 0.56 eV (77%) too low, the 5 splittings on the surface 0.29 eV (31%) too low and the 3 recombinations 0.28 eV (22%) too high. In rev-vdW-DF2, 29 differences between them of over 0.2 eV (0.87 on average) were 58% off, and 86% had the right sign. So rev-vdW-DF2 missed our pass mark (0.2 eV and 25%, with differences under 50% off and 85% right in sign). RPBE met it. Trends between faces are barely tested. No measured case had a halogen, a precursor or a large ligand, or was on Mo or a silicide.", "Against 9 binding energies of H, O and small molecules on Ru, Rh and Ir, derived from measurements, the mean absolute error was 0.33 eV (29% of the mean size) in rev-vdW-DF2, 0.49 (43%) in r²SCAN+rVV10, 0.33 (29%) in optB88-vdW and 0.29 (25%) in RPBE. In rev-vdW-DF2, all of them were too strong. RPBE's error is mostly that of NH₃ and two alkanes, which it binds too weakly or not at all. In rev-vdW-DF2, 7 differences between them of over 0.2 eV (0.61 on average) were 25% off, and 100% had the right sign. So rev-vdW-DF2 missed our pass mark (0.2 eV and 25%, with differences under 50% off and 85% right in sign). Trends between faces are barely tested. No measured case had a halogen, a precursor or a large ligand, or was on Mo or a compound."], "this_network": {"fragments": 82, "steps": {"with a saddle": 105, "with no saddle on their lowest proposed path": 6, "with an estimated top": 2, "dropped, since a fragment of theirs falls apart by itself": 1}, "layers": 13}, "how_steps_are_given": "Each functional's list is the reaction energy and the barrier (electronic, in eV), and log10 of the rate constant per second at 200, 300 and 400 °C. All are for the bare face, and count from reactants that lie apart, so crowding changes them. A rate is the constant times each reactant's coverage, and a landing's is for one site at its dose's pressure. The bonds and the prefactor are rev-vdW-DF2's, and the prefactor goes with the electronic barrier at 300 °C. The lists of fastest steps rank only scissions, chosen transfers and desorption, and not additions or most other reverse steps, which may be faster.", "cycle": {"simulation": "rev-vdW-DF2's at 325 °C", "outcome": "self-limited growth, off the film's composition", "its last cycle's balance for each Ni atom, to two figures, without traces but with side reactions, which an endless supply of gas can make huge": "Ni(CH2CHCH2)Cp(g) + 0.44 [AlCl3]2(g) + 0.51 H2(g) → 0.029 Ni5Al3(s) + 0.28 Ni3Al(s) + 0.5 AlCl3(g) + 1.5 CpH(g) + 0.069 C2H4(g) + 0.07 CH4(g) + 1.1 HCl(g)", "route": "One closed route along that cycle's net flows, for one unit of Ni3Al. Others run beside it, so its net reaction needn't be the balance. It builds more of a large ligand than it takes up, by running that ligand's breakdown backwards. That is unlikely to be real, as the listed steps can make few other large molecules.", "net": {"reaction": "3 Ni(CH2CHCH2)Cp(g) + 1/2 [AlCl3]2(g) + 9/10 H2(g) → Ni3Al(s) + 24/5 CpH(g) + 3 HCl(g)", "electronic energy, and free energy at 200, 300 and 400 °C with each gas at 1 bar, in eV": {"rev-vdW-DF2": [1.26, -1.2, -1.67, -2.12], "r²SCAN+rVV10": [1.9, -0.56, -1.03, -1.48], "optB88-vdW": [1.45, -1.0, -1.48, -1.93], "RPBE": [0.98, -1.47, -1.94, -2.4]}, "agreement": "The functionals agree on the sign at 300 °C, where they differ by up to 0.91 eV, or 59% of its mean size.", "by_other_methods": {"about": "Enthalpy at 298 K, partly from measurement. The gases and the solid's free atoms are in each method, in Gaussians, with rev-vdW-DF2's vibrations. The atoms condense by their elements' measured enthalpies of sublimation (CRC Handbook, 2000), and a compound forms from its elements in rev-vdW-DF2. It has no spin–orbit coupling, whose lowering of a heavy atom would put deposition further downhill. No rate or simulation uses it. Against the tabulated enthalpies of 12 reductions of gaseous halides and oxides by H₂, the mean absolute error was 0.46 eV (20% of the mean size) in ωB97M-V, 0.55 (23%) in ωB97M(2) and 0.35 (15%) in CCSD(T). So ωB97M-V missed our pass mark (0.5 eV and 15%). On the 26 reactions by which the slabs' methods were checked, the mean absolute error was 0.72 eV (21% of the mean size) in ωB97M-V, 0.85 (25%) in ωB97M(2) and 0.32 (9.4%) in CCSD(T). On the 3 that burn ligands, the mean absolute error was 1.68 eV (2.7% of the mean size) in ωB97M-V, 1.68 (2.7%) in ωB97M(2) and 0.32 (2.1%) in CCSD(T) (on the 1 that gave a value). No scored case had Rh or Ir. The double hybrid ωB97M(2) can break down on Ni and Co complexes: it gives 4.0 eV for Ni(CO)4 → Ni + 4 CO, over twice CCSD(T)'s 1.9. No scored case had Co.", "enthalpy_at_25_°C_eV": {"CCSD(T)": 2.54, "ωB97M-V": -0.62, "ωB97M(2)": 5.33}}}, "doses": [{"dose": "Ni(CH2CHCH2)Cp", "sum": "3/4 Ni5Al3(s) + 3 Ni(CH2CHCH2)Cp(g) → 9/4 Ni3Al(s) + 3 CCHCHCHC* + 21/2 H2(g) + 18/5 C2* + 9/5 C*", "steps": [{"step": "Ni(CH2CHCH2)Cp(g) → Ni(CH2CHCH2)(Cp)*", "times": "3", "rev-vdW-DF2": [-0.6, 0.0, 3.8, 3.8, 3.7], "r²SCAN+rVV10": [-0.67, 0.0, 3.8, 3.8, 3.7], "optB88-vdW": [-0.69, 0.0, 3.8, 3.8, 3.7], "RPBE": [0.18, 0.18, -2.3, -1.8, -1.3]}, {"step": "Ni(CH2CHCH2)(Cp)* → Ni(cyclo[CCHCHCHCH])(CH2CHCH2)* + H*", "times": "3", "rev-vdW-DF2": [-0.82, 0.79, 5.0, 6.2, 7.1], "r²SCAN+rVV10": [-1.05, 0.69, 6.1, 7.1, 7.9], "optB88-vdW": [-0.65, 0.89, 3.9, 5.3, 6.3], "RPBE": [0.15, 1.32, -0.6, 1.6, 3.1], "bonds_at_the_saddle": "C–H 1.47 Å", "log10_prefactor": 13.2}, {"step": "Ni(cyclo[CCHCHCHCH])(CH2CHCH2)* → Ni(CH2CHCH2)* + cyclo[CCHCHCHCH]*", "times": "3", "rev-vdW-DF2": [0.32, 0.72, 6.2, 7.5, 8.4], "r²SCAN+rVV10": [0.38, 0.81, 5.2, 6.7, 7.7], "optB88-vdW": [0.23, 0.62, 7.2, 8.3, 9.1], "RPBE": [0.2, 0.61, 7.3, 8.4, 9.2], "bonds_at_the_saddle": "Ni–C 2.43 Å", "log10_prefactor": 13.8}, {"step": "cyclo[CCHCHCHCH]* → cyclo[CCCHCHCH]* + H*", "times": "3", "rev-vdW-DF2": [0.14, 0.7, 6.8, 8.0, 8.8], "r²SCAN+rVV10": [0.0, 0.71, 6.7, 7.9, 8.7], "optB88-vdW": [0.15, 0.69, 6.9, 8.0, 8.8], "RPBE": [0.01, 0.66, 7.3, 8.3, 9.1], "bonds_at_the_saddle": "C–H 1.69 Å", "log10_prefactor": 14.1}, {"step": "cyclo[CCCHCHCH]* → CCHCHCHC*", "times": "3", "rev-vdW-DF2": [-0.09, 0.7, 6.0, 7.2, 8.1], "r²SCAN+rVV10": [-0.18, 0.76, 5.3, 6.7, 7.6], "optB88-vdW": [-0.06, 0.7, 6.0, 7.3, 8.1], "RPBE": [-0.02, 0.78, 5.2, 6.6, 7.5], "bonds_at_the_saddle": "C–C 2.06 Å", "log10_prefactor": 13.4}, {"step": "Ni(CH2CHCH2)* → Ni(CH2CHCH)* + H*", "times": "3", "rev-vdW-DF2": [0.55, 1.24, 0.4, 2.4, 3.9], "r²SCAN+rVV10": [0.41, 1.19, 1.0, 2.9, 4.3], "optB88-vdW": [0.65, 1.39, -1.2, 1.1, 2.7], "RPBE": [0.95, 1.52, -2.5, 0.0, 1.8], "bonds_at_the_saddle": "C–H 1.62 Å", "log10_prefactor": 13.3}, {"step": "Ni(CH2CHCH)* → Ni* + CH2CHCH*", "times": "3", "rev-vdW-DF2": [0.49, 0.89, 3.6, 5.3, 6.4], "r²SCAN+rVV10": [0.56, 1.04, 2.0, 3.9, 5.3], "optB88-vdW": [0.48, 0.83, 4.2, 5.7, 6.8], "RPBE": [0.56, 0.87, 3.8, 5.4, 6.5], "bonds_at_the_saddle": "Ni–C 2.42 Å", "log10_prefactor": 13.1}, {"step": "CH2CHCH* → CHCHCH* + H*", "times": "3", "rev-vdW-DF2": [0.04, 0.65, 7.4, 8.4, 9.1], "r²SCAN+rVV10": [-0.08, 0.66, 7.2, 8.3, 9.1], "optB88-vdW": [0.07, 0.68, 7.1, 8.2, 9.0], "RPBE": [0.17, 0.71, 6.7, 7.9, 8.7], "bonds_at_the_saddle": "C–H 1.83 Å", "log10_prefactor": 14.1}, {"step": "CHCHCH* → C2H2* + CH*", "times": "3", "rev-vdW-DF2": [0.06, 0.96, 3.2, 4.9, 6.1], "r²SCAN+rVV10": [0.0, 0.92, 3.6, 5.3, 6.4], "optB88-vdW": [0.09, 1.05, 2.2, 4.1, 5.4], "RPBE": [0.0, 0.91, 3.8, 5.4, 6.5], "bonds_at_the_saddle": "C–C 1.90 Å", "log10_prefactor": 13.4}, {"step": "C2H2* → CHC* + H*", "times": "3", "rev-vdW-DF2": [0.48, 1.43, -0.3, 2.1, 3.8], "r²SCAN+rVV10": [0.38, 1.49, -1.0, 1.5, 3.3], "optB88-vdW": [0.51, 1.46, -0.7, 1.8, 3.6], "RPBE": [0.63, 1.56, -1.7, 1.0, 2.9], "bonds_at_the_saddle": "C–H 1.53 Å", "log10_prefactor": 14.7}, {"step": "CH* → C* + H*", "times": "12/5", "rev-vdW-DF2": [0.27, 1.14, 2.3, 4.2, 5.6], "r²SCAN+rVV10": [0.14, 1.1, 2.8, 4.7, 6.0], "optB88-vdW": [0.32, 1.2, 1.7, 3.8, 5.2], "RPBE": [0.41, 1.28, 0.9, 3.1, 4.6], "bonds_at_the_saddle": "C–H 1.72 Å", "log10_prefactor": 14.3}, {"step": "CH* + C* → CHC*", "times": "3/5", "rev-vdW-DF2": [-0.31, 1.16, 0.8, 2.9, 4.4], "r²SCAN+rVV10": [-0.29, 1.27, -0.4, 2.0, 3.7], "optB88-vdW": [-0.31, 1.13, 1.1, 3.2, 4.7], "RPBE": [-0.33, 1.18, 0.6, 2.8, 4.3], "bonds_at_the_saddle": "C–C 2.28 Å", "log10_prefactor": 13.1}, {"step": "CHC* → C2* + H*", "times": "18/5", "rev-vdW-DF2": [0.31, 1.29, 0.7, 2.9, 4.4], "r²SCAN+rVV10": [0.23, 1.29, 0.6, 2.8, 4.4], "optB88-vdW": [0.3, 1.3, 0.5, 2.7, 4.3], "RPBE": [0.36, 1.33, 0.2, 2.5, 4.1], "bonds_at_the_saddle": "C–H 1.44 Å", "log10_prefactor": 14.2}, {"step": "2 H* → H2*", "times": "21/2", "note": "Its top is the highest of several saddles.", "rev-vdW-DF2": [0.57, 0.78, 5.4, 6.9, 7.9], "r²SCAN+rVV10": [0.86, 0.87, 4.4, 6.1, 7.3], "optB88-vdW": [0.44, 0.78, 5.5, 7.0, 8.0], "RPBE": [0.36, 0.74, 5.8, 7.3, 8.3], "bonds_at_the_saddle": "H–H 1.26 Å", "log10_prefactor": 13.8}, {"step": "H2* → H2(g)", "times": "21/2", "rev-vdW-DF2": [0.04, 0.04, 11.8, 11.7, 11.6], "r²SCAN+rVV10": [0.04, 0.04, 11.8, 11.7, 11.6], "optB88-vdW": [0.05, 0.05, 11.6, 11.6, 11.5], "RPBE": [-0.01, 0.0, 12.3, 12.1, 11.9], "log10_prefactor": 12.0}, {"step": "Ni* → Ni(s)", "times": "3", "reaction_energy_eV": {"rev-vdW-DF2": -0.96, "r²SCAN+rVV10": -1.2, "optB88-vdW": -0.92, "RPBE": -0.87}}, {"step": "3/4 Ni5Al3(s) → 5/4 Ni3Al(s) + Al*", "times": "9/5", "reaction_energy_eV": {"rev-vdW-DF2": 1.41, "r²SCAN+rVV10": 1.49, "optB88-vdW": 1.36, "RPBE": 1.52}}, {"step": "5/3 Ni(s) + Al* → 1/3 Ni5Al3(s)", "times": "9/5", "reaction_energy_eV": {"rev-vdW-DF2": -1.7, "r²SCAN+rVV10": -1.75, "optB88-vdW": -1.65, "RPBE": -1.79}}]}, {"dose": "AlCl3", "sum": "5/4 Ni3Al(s) + 1/2 [AlCl3]2(g) → 3/4 Ni5Al3(s) + 3 Cl*", "steps": [{"step": "[AlCl3]2(g) → 2 AlCl3*", "times": "1/2", "rev-vdW-DF2": [-2.12, 0.0, 4.6, 3.9, 2.5], "r²SCAN+rVV10": [-2.22, 0.0, 4.7, 4.5, 3.7], "optB88-vdW": [-2.17, 0.0, 4.7, 4.1, 2.8], "RPBE": [-0.65, 0.0, 2.6, 1.1, 0.0]}, {"step": "AlCl3* → AlCl2* + Cl*", "rev-vdW-DF2": [0.25, 0.35, 9.1, 9.7, 10.2], "r²SCAN+rVV10": [0.15, 0.31, 9.5, 10.1, 10.5], "optB88-vdW": [0.33, 0.4, 8.5, 9.3, 9.8], "RPBE": [0.35, 0.47, 7.9, 8.7, 9.3], "bonds_at_the_saddle": "Al–Cl 2.91 Å", "log10_prefactor": 12.8}, {"step": "AlCl2* → AlCl* + Cl*", "rev-vdW-DF2": [0.41, 0.45, 7.8, 8.6, 9.2], "r²SCAN+rVV10": [0.33, 0.43, 8.1, 8.8, 9.4], "optB88-vdW": [0.46, 0.48, 7.5, 8.4, 9.0], "RPBE": [0.5, 0.54, 6.9, 7.9, 8.6], "bonds_at_the_saddle": "Al–Cl 3.14 Å", "log10_prefactor": 12.6}, {"step": "AlCl* → Al* + Cl*", "rev-vdW-DF2": [1.08, 1.11, 0.6, 2.6, 4.1], "r²SCAN+rVV10": [1.2, 1.29, -1.3, 1.1, 2.7], "optB88-vdW": [1.1, 1.12, 0.4, 2.5, 4.0], "RPBE": [1.43, 1.47, -3.2, -0.5, 1.4], "bonds_at_the_saddle": "Al–Cl 3.38 Å", "log10_prefactor": 12.4}, {"step": "5/4 Ni3Al(s) + Al* → 3/4 Ni5Al3(s)", "reaction_energy_eV": {"rev-vdW-DF2": -1.41, "r²SCAN+rVV10": -1.49, "optB88-vdW": -1.36, "RPBE": -1.52}}]}, {"dose": "H2", "sum": "3 CCHCHCHC* + 57/5 H2(g) + 18/5 C2* + 3 Cl* + 9/5 C* → 24/5 CpH(g) + 3 HCl(g)", "steps": [{"step": "CCHCHCHC* → cyclo[CCCHCHCH]*", "times": "3", "rev-vdW-DF2": [0.09, 0.79, 4.8, 6.2, 7.3], "r²SCAN+rVV10": [0.18, 0.94, 3.2, 4.9, 6.2], "optB88-vdW": [0.06, 0.76, 5.1, 6.5, 7.5], "RPBE": [0.02, 0.79, 4.7, 6.2, 7.2], "bonds_at_the_saddle": "C–C 2.06 Å", "log10_prefactor": 13.2}, {"step": "H2(g) → H2*", "times": "57/5", "rev-vdW-DF2": [-0.04, 0.0, 5.8, 5.7, 5.7], "r²SCAN+rVV10": [-0.04, 0.0, 5.8, 5.7, 5.7], "optB88-vdW": [-0.05, 0.0, 5.8, 5.7, 5.7], "RPBE": [0.01, 0.01, 5.8, 5.7, 5.7]}, {"step": "H2* → 2 H*", "times": "57/5", "note": "Its top is the highest of several saddles.", "rev-vdW-DF2": [-0.57, 0.21, 8.8, 9.0, 9.2], "r²SCAN+rVV10": [-0.86, 0.01, 10.9, 10.8, 10.7], "optB88-vdW": [-0.44, 0.33, 7.5, 8.0, 8.3], "RPBE": [-0.36, 0.38, 6.9, 7.5, 7.9], "bonds_at_the_saddle": "H–H 1.26 Å", "log10_prefactor": 10.9}, {"step": "cyclo[CCCHCHCH]* + H* → cyclo[CCHCHCHCH]*", "times": "3", "rev-vdW-DF2": [-0.14, 0.56, 6.8, 7.9, 8.7], "r²SCAN+rVV10": [0.0, 0.71, 5.3, 6.6, 7.6], "optB88-vdW": [-0.15, 0.54, 7.1, 8.2, 8.9], "RPBE": [-0.01, 0.65, 6.0, 7.2, 8.1], "bonds_at_the_saddle": "C–H 1.69 Å", "log10_prefactor": 12.9}, {"step": "C2* + H* → CHC*", "times": "18/5", "rev-vdW-DF2": [-0.31, 0.98, 2.7, 4.6, 5.8], "r²SCAN+rVV10": [-0.23, 1.06, 1.9, 3.9, 5.2], "optB88-vdW": [-0.3, 1.0, 2.6, 4.4, 5.7], "RPBE": [-0.36, 0.97, 2.9, 4.7, 6.0], "bonds_at_the_saddle": "C–H 1.44 Å", "log10_prefactor": 13.2}, {"step": "CHC* + H* → C2H2*", "times": "9/5", "rev-vdW-DF2": [-0.48, 0.95, 3.0, 4.8, 6.0], "r²SCAN+rVV10": [-0.38, 1.12, 1.2, 3.3, 4.8], "optB88-vdW": [-0.51, 0.96, 2.9, 4.7, 6.0], "RPBE": [-0.63, 0.92, 3.3, 5.0, 6.2], "bonds_at_the_saddle": "C–H 1.53 Å", "log10_prefactor": 13.1}, {"step": "Cl* + H* → HCl*", "times": "3", "rev-vdW-DF2": [1.12, 1.27, 1.0, 3.3, 4.9], "r²SCAN+rVV10": [1.4, 1.53, -1.8, 1.0, 3.0], "optB88-vdW": [1.07, 1.26, 1.1, 3.4, 5.0], "RPBE": [0.75, 1.06, 3.2, 5.1, 6.5], "bonds_at_the_saddle": "Cl–H 1.49 Å", "log10_prefactor": 14.4}, {"step": "HCl* → HCl(g)", "times": "3", "rev-vdW-DF2": [0.23, 0.23, 11.6, 11.9, 12.1], "r²SCAN+rVV10": [0.24, 0.24, 11.6, 11.9, 12.1], "optB88-vdW": [0.27, 0.27, 11.2, 11.6, 11.9], "RPBE": [0.0, 0.0, 13.0, 13.1, 13.1], "log10_prefactor": 14.0}, {"step": "C* + H* → CH*", "times": "9/5", "rev-vdW-DF2": [-0.27, 0.87, 4.1, 5.8, 6.9], "r²SCAN+rVV10": [-0.14, 0.96, 3.2, 5.0, 6.3], "optB88-vdW": [-0.32, 0.88, 4.0, 5.7, 6.8], "RPBE": [-0.41, 0.87, 4.2, 5.8, 7.0], "bonds_at_the_saddle": "C–H 1.72 Å", "log10_prefactor": 13.4}, {"step": "C2H2* + CH* → CHCHCH*", "times": "9/5", "rev-vdW-DF2": [-0.06, 0.9, 3.2, 4.9, 6.1], "r²SCAN+rVV10": [0.0, 0.93, 2.9, 4.7, 5.9], "optB88-vdW": [-0.09, 0.97, 2.5, 4.4, 5.6], "RPBE": [0.0, 0.91, 3.2, 4.9, 6.1], "bonds_at_the_saddle": "C–C 1.90 Å", "log10_prefactor": 12.8}, {"step": "CHCHCH* + CHC* → CHCHCHCHC*", "times": "9/5", "rev-vdW-DF2": [-0.59, 0.7, 5.2, 6.6, 7.5], "r²SCAN+rVV10": [-0.44, 0.8, 4.2, 5.7, 6.7], "optB88-vdW": [-0.56, 0.75, 4.8, 6.2, 7.2], "RPBE": [-0.95, 0.6, 6.4, 7.5, 8.3], "bonds_at_the_saddle": "C–C 2.16 Å", "log10_prefactor": 12.7}, {"step": "CHCHCHCHC* → cyclo[CCHCHCHCH]*", "times": "9/5", "rev-vdW-DF2": [-0.27, 0.89, 3.1, 4.8, 6.0], "r²SCAN+rVV10": [-0.12, 1.04, 1.6, 3.5, 4.9], "optB88-vdW": [-0.27, 0.92, 2.9, 4.6, 5.8], "RPBE": [-0.19, 1.03, 1.7, 3.6, 5.0], "bonds_at_the_saddle": "C–C 2.08 Å", "log10_prefactor": 12.6}, {"step": "cyclo[CCHCHCHCH]* + H* → (Cp)*", "times": "24/5", "rev-vdW-DF2": [-0.32, 0.75, 6.2, 7.6, 8.6], "r²SCAN+rVV10": [-0.31, 0.82, 5.4, 7.0, 8.1], "optB88-vdW": [-0.28, 0.72, 6.5, 7.9, 8.8], "RPBE": [-0.35, 0.54, 8.4, 9.4, 10.1], "bonds_at_the_saddle": "C–H 1.81 Å", "log10_prefactor": 14.2}, {"step": "(Cp)* + H* → CpH*", "times": "24/5", "rev-vdW-DF2": [0.25, 0.92, 4.5, 6.3, 7.5], "r²SCAN+rVV10": [0.38, 1.23, 1.2, 3.5, 5.1], "optB88-vdW": [0.22, 0.76, 6.3, 7.7, 8.7], "RPBE": [0.1, 0.58, 8.2, 9.3, 10.1], "bonds_at_the_saddle": "C–H 1.57 Å", "log10_prefactor": 14.4}, {"step": "CpH* → CpH(g)", "times": "24/5", "rev-vdW-DF2": [0.67, 0.67, 11.1, 12.3, 13.0], "r²SCAN+rVV10": [0.94, 0.94, 8.3, 9.9, 11.1], "optB88-vdW": [0.52, 0.52, 12.7, 13.1, 13.1], "RPBE": [-0.51, 0.0, 13.0, 13.1, 13.1], "log10_prefactor": 18.2}]}]}, "competing_reactions": {"fastest_steps_of_each_reactant_and_ligand": {"Ni(CH2CHCH2)(Cp)*": [{"step": "Ni(CH2CHCH2)(Cp)* → Ni(CH2CHCH2)Cp(g)", "rev-vdW-DF2": [0.6, 0.6, 10.8, 11.7, 12.4], "r²SCAN+rVV10": [0.67, 0.67, 10.1, 11.2, 11.9], "optB88-vdW": [0.69, 0.69, 9.9, 10.9, 11.7], "RPBE": [-0.18, 0.0, 13.0, 13.1, 13.1], "log10_prefactor": 17.1}, {"step": "Ni(CH2CHCH2)(Cp)* → Ni(cyclo[CCHCHCHCH])(CH2CHCH2)* + H*", "values": "as above"}, {"step": "Ni(CH2CHCH2)(Cp)* → Ni(CH2CHCH)(Cp)* + H*", "rev-vdW-DF2": [-0.91, 0.97, 3.6, 5.1, 6.1], "r²SCAN+rVV10": [-1.22, 0.89, 4.4, 5.7, 6.7], "optB88-vdW": [-0.7, 1.06, 2.6, 4.2, 5.4], "RPBE": [-0.02, 1.39, -0.9, 1.3, 2.9], "bonds_at_the_saddle": "C–H 1.67 Å", "log10_prefactor": 13.6}], "AlCl3*": [{"step": "AlCl3* → AlCl2* + Cl*", "values": "as above"}, {"step": "AlCl3* → AlCl3(g)", "rev-vdW-DF2": [1.69, 1.69, -0.9, 2.0, 4.1], "r²SCAN+rVV10": [1.83, 1.83, -2.4, 0.8, 3.0], "optB88-vdW": [1.73, 1.73, -1.4, 1.6, 3.7], "RPBE": [0.78, 0.78, 8.7, 10.0, 10.8], "log10_prefactor": 16.9}], "H2*": [{"step": "H2* → H2(g)", "values": "as above"}, {"step": "H2* → 2 H*", "values": "as above"}], "CH2CHCH2*": [{"step": "CH2CHCH2* → CH2CHCH* + H*", "rev-vdW-DF2": [0.18, 0.87, 4.7, 6.0, 7.0], "r²SCAN+rVV10": [0.0, 0.78, 5.6, 6.8, 7.7], "optB88-vdW": [0.27, 0.97, 3.6, 5.2, 6.2], "RPBE": [0.43, 1.09, 2.3, 4.1, 5.3], "bonds_at_the_saddle": "C–H 1.79 Å", "log10_prefactor": 13.7}], "(Cp)*": [{"step": "(Cp)* → cyclo[CCHCHCHCH]* + H*", "rev-vdW-DF2": [0.32, 1.06, 4.3, 6.1, 7.4], "r²SCAN+rVV10": [0.31, 1.13, 3.6, 5.5, 6.9], "optB88-vdW": [0.28, 1.0, 5.0, 6.7, 7.9], "RPBE": [0.35, 0.89, 6.2, 7.7, 8.7], "bonds_at_the_saddle": "C–H 1.81 Å", "log10_prefactor": 15.5}]}, "the_precursor_alone": {"about": "One dose and purge of the precursor on the clean face at 400 °C, in rev-vdW-DF2's simulation.", "gases_given_off_less_taken_up_per_nm2": {"H2(g)": 1.9, "Ni(CH2CHCH2)Cp(g)": -0.48}, "left_on_each_nm2": {"C2*": 1.0, "CCHCHCHC*": 0.28, "C*": 0.24}, "one_of_its_routes": "3/2 NiAl(s) + Ni(CH2CHCH2)Cp(g) → 1/2 Ni5Al3(s) + CCHCHCHC* + 7/2 H2(g) + 3/2 C2*", "steps": [{"step": "Ni(CH2CHCH2)Cp(g) → Ni(CH2CHCH2)(Cp)*", "values": "as above"}, {"step": "Ni(CH2CHCH2)(Cp)* → Ni(cyclo[CCHCHCHCH])(CH2CHCH2)* + H*", "values": "as above"}, {"step": "Ni(cyclo[CCHCHCHCH])(CH2CHCH2)* → Ni(CH2CHCH2)* + cyclo[CCHCHCHCH]*", "values": "as above"}, {"step": "cyclo[CCHCHCHCH]* → cyclo[CCCHCHCH]* + H*", "values": "as above"}, {"step": "cyclo[CCCHCHCH]* → CCHCHCHC*", "values": "as above"}, {"step": "Ni(CH2CHCH2)* → Ni(CH2CHCH)* + H*", "values": "as above"}, {"step": "Ni(CH2CHCH)* → Ni* + CH2CHCH*", "values": "as above"}, {"step": "CH2CHCH* → CHCHCH* + H*", "values": "as above"}, {"step": "CHCHCH* → C2H2* + CH*", "values": "as above"}, {"step": "C2H2* → CHC* + H*", "values": "as above"}, {"step": "CHC* → C2* + H*", "values": "as above"}, {"step": "CH* → C* + H*", "values": "as above"}, {"step": "2 C* → C2*", "times": "1/2", "rev-vdW-DF2": [-0.28, 1.66, -4.2, -1.1, 1.0], "r²SCAN+rVV10": [-0.2, 1.82, -5.9, -2.5, -0.2], "optB88-vdW": [-0.33, 1.68, -4.5, -1.4, 0.8], "RPBE": [-0.38, 1.75, -5.2, -2.0, 0.3], "bonds_at_the_saddle": "C–C 2.00 Å", "log10_prefactor": 13.4}, {"step": "2 H* → H2*", "times": "7/2", "values": "as above"}, {"step": "H2* → H2(g)", "times": "7/2", "values": "as above"}, {"step": "Ni* → Ni(s)", "values": "as above"}, {"step": "5/2 NiAl(s) → 1/2 Ni5Al3(s) + Al*", "times": "3/5", "reaction_energy_eV": {"rev-vdW-DF2": 1.19, "r²SCAN+rVV10": 1.42, "optB88-vdW": 1.12, "RPBE": 1.33}}, {"step": "2/3 Ni(s) + Al* → 1/3 Ni2Al3(s)", "times": "3/2", "reaction_energy_eV": {"rev-vdW-DF2": -1.22, "r²SCAN+rVV10": -1.33, "optB88-vdW": -1.2, "RPBE": -1.33}}, {"step": "5/9 Ni2Al3(s) → 2/9 Ni5Al3(s) + Al*", "times": "9/10", "reaction_energy_eV": {"rev-vdW-DF2": 0.91, "r²SCAN+rVV10": 1.05, "optB88-vdW": 0.9, "RPBE": 1.02}}]}, "by_thermodynamics": {"about": "Each reactant's most favourable overall reaction by itself or with the film, whatever its rate, among the calculated solids and this network's gases, by rev-vdW-DF2's free energy at 300 °C.", "Ni(CH2CHCH2)Cp": {"reaction": "3/2 NiAl(s) + Ni(CH2CHCH2)Cp(g) → 1/2 Ni5Al3(s) + 11/2 C(s) + 5/2 CH4(g)", "electronic energy, and free energy at 200, 300 and 400 °C with each gas at 1 bar, in eV": {"rev-vdW-DF2": [-4.69, -5.39, -5.53, -5.65], "r²SCAN+rVV10": [-4.73, -5.43, -5.56, -5.68], "optB88-vdW": [-4.82, -5.52, -5.65, -5.78], "RPBE": [-3.86, -4.56, -4.69, -4.82]}, "agreement": "The functionals agree on the sign at 300 °C, where they differ by up to 0.96 eV, or 18% of its mean size."}, "AlCl3": {"reaction": "AlCl3(g) → 1/2 [AlCl3]2(g)", "electronic energy, and free energy at 200, 300 and 400 °C with each gas at 1 bar, in eV": {"rev-vdW-DF2": [-0.63, -0.22, -0.14, -0.06], "r²SCAN+rVV10": [-0.72, -0.3, -0.23, -0.15], "optB88-vdW": [-0.65, -0.24, -0.16, -0.08], "RPBE": [-0.46, -0.05, 0.03, 0.11]}, "agreement": "The functionals disagree on the sign at 300 °C, where they differ by up to 0.26 eV, or 186% of its mean size."}, "H2": "none"}, "decomposition_in_the_gas": {"method": "Single points in Gaussian bases in our DFT code, on PBE0-D3(BJ) structures, for the single steps that a search with the learned potential OrbMol-v2 found likeliest. Saddles have transition-state theory's rates, and bonds that break without one a ceiling, from rejoining at every collision. The rates are for 10 Pa of the vapour in 100 Pa of N2, and are forward ones alone, so less is lost where the products rejoin. Surfaces, chains and routes of several steps aren't counted, and can be far faster. Against 5 measured rates of silanes' and aluminium alkyls' eliminations at high pressure, the rates were off by a mean factor of 18.1 in ωB97M-V, 19.8 in PBE0-D3(BJ) and 86.0 in r²SCAN-D4. As free-energy barriers, in ωB97M-V, 8 differences between them of over 0.2 eV (0.68 on average) were 29% off, and 100% had the right sign. So ωB97M-V missed our pass mark (tenfold, with differences under 50% off and 85% right in sign). No transition metal's rate was checked, nor the slowing at low pressure. These rates aren't in the simulation.", "Ni(CH2CHCH2)Cp": {"fastest_at_400_°C": "Ni(CH2CHCH2)Cp → NiHCp + CH2CCH2", "doubts": ["Some of these results are doubtful; see the notes after them."], "log10 of a ceiling on the calculated channels' forward rate per second at 200, 300 and 400 °C": {"ωB97M-V": [-7.3, -2.6, 0.7], "PBE0-D3(BJ)": [-8.6, -3.6, -0.2], "r²SCAN-D4": [-12.4, -6.8, -2.9], "ωB97M(2)": [-23.1, -15.6, -10.4], "CCSD(T)": [-15.0, -8.9, -4.7]}, "notes_on_the_results": {"doubts": ["The fastest channel, Ni(CH2CHCH2)Cp → NiHCp + CH2CCH2, needs a change of spin, so its real rate may be lower by many powers of ten.", "ωB97M-V's energy of Ni(CH2CHCH2)Cp → NiHCp + CH2CCH2 is 70 kJ/mol below CCSD(T)'s 337 (both electronic), so the main value is unsure.", "The energy of Ni(CH2CHCH2)Cp → NiHCp + CH2CCH2 by ωB97M(2) lies 97 kJ/mol outside the other functionals' 267 to 313 (all electronic). Either side may be wrong."]}}, "AlCl3": {"fastest_at_400_°C": "AlCl3 → AlCl2 + Cl", "log10 of a ceiling on the calculated channels' forward rate per second at 200, 300 and 400 °C": {"ωB97M-V": [-40.4, -30.4, -24.0], "PBE0-D3(BJ)": [-38.6, -28.8, -22.6], "r²SCAN-D4": [-38.8, -29.1, -22.9], "ωB97M(2)": [-39.3, -29.6, -23.4], "CCSD(T)": [-39.3, -29.6, -23.4]}, "notes_on_the_results": {"doubts": ["The splitting of Al2Cl6 isn't counted as decomposition. In ωB97M-V, 0.134% of the formula units in 10 Pa are single AlCl3 at 100 °C, and 99.8% at 400 °C. The total lacks their reactions with each other, and the oligomers' own channels."]}}, "H2": {"fastest_at_400_°C": "H2 → 2 H", "log10 of a ceiling on the calculated channels' forward rate per second at 200, 300 and 400 °C": {"ωB97M-V": [-39.8, -31.6, -25.8], "PBE0-D3(BJ)": [-38.0, -30.1, -24.5], "r²SCAN-D4": [-39.4, -31.3, -25.6], "ωB97M(2)": [-39.8, -31.6, -25.8], "CCSD(T)": [-40.2, -31.9, -26.1]}}}}, "simulated_growth": {"about": "Simulated every 25 °C. Growth is the metal's atoms a nm² in the last cycle, and counts from 0.15. It's unlimited, as in chemical vapour deposition, if it's over 30 or if a dose of the precursor by itself still deposits over a quarter as much after 200 to 1,900 s of it, on the shared steps, which lack any traps or routes that this cycle's add. That deposit may then still be changing, by tenfold or more. What one reactant deposits otherwise is named at about that share, and etching is a net loss of the metal. Such rates assume an endless supply of gas. Self-limited growth needn't be saturated, since the cycle may clear the residues that stop a reactant by itself. A window is where growth is self-limited, the metal's share of the deposit is within 9 at.% of the film's, the precursor doesn't go on depositing with its residues, and no foreign solid is named. One is named only if it's favoured at the end of every dose (in unlimited growth, of the precursor's), among the elements and the incomplete set of compounds, nearly all binary, that were calculated. The face also has to hold over one atom a nm² of each of its foreign elements, even if only in whole ligands, so a solid may be favoured within a window too. Of several, the one that gains most for each of its atoms is named, though another may be more stable. All four functionals put every checked deposition from a halide, a carbonyl or RuO4 too far uphill, by about half of its enthalpy's mean size, so a lack of growth, or etching, may be false even where they agree.", "doubt": "The precursor's carbon has no sink in the model's main runs, so any that stays shuts the face, and limits the growth by assumption. A lack of deposition by the precursor alone, or a window's upper end, is therefore no sign that it's stable. In the other limit, if its carbon can also become graphite with no barrier, which may be too easy, the precursor alone first goes on depositing at 400 °C in rev-vdW-DF2. Only bare C atoms and chains become graphite, so any other fragments can jam the face, and delay that by over 100 K.", "rev-vdW-DF2": {"°C": [100, 150, 200, 250, 300, 350, 400], "Ni in a cycle": [0.037, 0.36, 0.43, 0.48], "Al in a cycle": [0, 0.0094, 0.076, 0.19, 0.17], "Ni from the precursor alone, with no sink for its carbon": [0.0095, 0, 0, 0, 0, 0, 0], "Ni from the precursor alone, if its residues can form solids, and its carbon graphite, with no barrier": [0.0098, 0.0072, 0, 0, 0, 0.043, 0.43], "still_changing_in_the_last_cycle": "150 to 250 °C", "earlier_cycles_that_did_grow_where_the_last_doesn't,_if_ten_or_more": {"150 °C": 22, "175 °C": 60, "200 °C": 73, "225 °C": 75}, "C left in broken ligands by its first dose": [0.6, 1.1, 1.9, 2.5, 2.9, 3.4, 3.9], "at_225_°C_where_the_cycles_give_no_growth": {"left_on_each_nm2": {"Ni(Cp)*": 0.77, "Cl*": 0.37}, "most_limiting_step": "Ni(CH2CHCH2)(Cp)* → Ni(cyclo[CCHCHCHCH])(CH2CHCH2)* + H*, in the dose and purge of Ni(CH2CHCH2)Cp. Its barrier on the bare face is 0.79 eV. Made ten times faster both ways, it raises the growth a few cycles later from 0.11 to 0.25, the most of 26 tried that pile up no residue. Over the last 20 of 200 more cycles the mean growth is 0.27 with that haste, and 0.043 without."}}, "r²SCAN+rVV10": {"outcomes": {"50 to 100 °C": "no growth of NiAl, with solid C favoured", "125 to 250 °C": "self-limited growth, off the film's composition, with solid C favoured", "275 °C": "self-limited growth", "300 °C": "self-limited growth, with solid C favoured", "325 °C": "self-limited growth", "350 to 575 °C": "self-limited growth, off the film's composition", "600 to 650 °C": "self-limited growth, off the film's composition; a dose converts or removes nearly all of the main solid within reach, so the amounts may depend on that assumed depth"}, "°C": [100, 150, 200, 250, 300, 350, 400], "Ni in a cycle": [0.037, 0.45, 0.62, 0.87, 1.0], "Al in a cycle": [0, 0, 0.014, 0.21, 0.54, 0.42, 0.34], "Ni from the precursor alone, with no sink for its carbon": [0.007, 0, 0, 0, 0, 0, 0], "Ni from the precursor alone, if its residues can form solids, and its carbon graphite, with no barrier": [0.007, 0, 0, 0, 0, 0.084, 0.72], "still_changing_in_the_last_cycle": "150 to 275 °C", "C left in broken ligands by its first dose": [5.6, 7.0, 6.4, 6.1, 6.3, 6.9, 8.0], "at_100_°C_where_the_cycles_give_no_growth": {"left_on_each_nm2": {"Cl*": 2.4, "AlCl2*": 2.1, "Ni(CH2CHCH2)*": 1.6, "CCHCHCHC*": 0.92}, "most_limiting_step": "Ni(CH2CHCH)* → Ni* + CH2CHCH*, in the dose and purge of AlCl3. Its barrier on the bare face is 1.04 eV. Made ten times faster both ways, it raises the growth a few cycles later from 0.037 to 0.11, the most of 24 tried that pile up no residue. Over the last 20 of 200 more cycles the mean growth is 0.076 with that haste, and 0.036 without. It makes a bare adatom, which real growth may not need."}}, "optB88-vdW": {"outcomes": {"50 to 250 °C": "no growth of NiAl, with solid C favoured", "275 °C": "self-limited growth, off the film's composition, with solid C favoured", "300 to 625 °C": "self-limited growth, off the film's composition", "650 °C": "etching"}, "°C": [100, 150, 200, 250, 300, 350, 400], "Ni in a cycle": [0, 0.053, 0.32, 0.43], "Al in a cycle": [0, 0.0067, 0.024, 0.13, 0.14], "Ni from the precursor alone, with no sink for its carbon": [0, 0.014, 0, 0, 0, 0, 0], "Ni from the precursor alone, if its residues can form solids, and its carbon graphite, with no barrier": [0, 0.015, 0.011, 0.0059, 0, 0.007, 0.068], "still_changing_in_the_last_cycle": "150 and 200 to 250 °C", "earlier_cycles_that_did_grow_where_the_last_doesn't,_if_ten_or_more": {"200 °C": 23, "225 °C": 62, "250 °C": 91}, "C left in broken ligands by its first dose": [0.43, 0.66, 1.2, 2.0, 2.6, 3.1, 3.4], "at_250_°C_where_the_cycles_give_no_growth": {"left_on_each_nm2": {"Ni(Cp)*": 0.65, "Cl*": 0.3}, "most_limiting_step": "Ni(CH2CHCH2)(Cp)* → Ni(cyclo[CCHCHCHCH])(CH2CHCH2)* + H*, in the dose and purge of Ni(CH2CHCH2)Cp. Its barrier on the bare face is 0.89 eV. Made ten times faster both ways, it raises the growth a few cycles later from 0.14 to 0.39, the most of 29 tried that pile up no residue. Over the last 20 of 200 more cycles the mean growth is 0.5 with that haste, and 0.13 without."}}, "RPBE": {"outcomes": {"50 to 475 °C": "no growth of NiAl", "500 to 575 °C": "etching", "600 to 650 °C": "etching; a dose converts or removes nearly all of the main solid within reach, so the amounts may depend on that assumed depth"}, "°C": [100, 150, 200, 250, 300, 350, 400], "Ni in a cycle": [0, 0, 0, 0, 0, 0, -0.0075], "Al in a cycle": [0, 0, 0, 0, 0, -0.013, -0.0086], "Ni from the precursor alone, with no sink for its carbon": [0, 0, 0, 0, 0, 0, 0], "Ni from the precursor alone, if its residues can form solids, and its carbon graphite, with no barrier": [0, 0, 0, 0, 0, 0, 0], "still_changing_in_the_last_cycle": "350 and 400 to 425 °C", "where_the_film_loses_almost_only_Al,_which_can't_last": "325 and 375 °C", "C left in broken ligands by its first dose": [0, 0, 0, 0, 0, 0, 0], "at_400_°C_where_the_cycles_give_no_growth": {"left_on_each_nm2": {"Ni*": 1.2}}}, "rev-vdW-DF2, if every adsorbate crowds every other": {"50 to 150 °C": "no growth of NiAl", "175 to 225 °C": "no growth of NiAl, with solid C favoured", "250 to 275 °C": "self-limited growth, off the film's composition, with solid C favoured", "300 to 625 °C": "self-limited growth, off the film's composition", "650 °C": "no growth of NiAl"}, "rev-vdW-DF2, if a metal atom can join or leave the film with one halogen, as at a kink": {"50 to 225 °C": "no growth of NiAl, with solid C favoured", "250 to 275 °C": "self-limited growth, off the film's composition, with solid C favoured", "300 to 650 °C": "self-limited growth, off the film's composition"}}, "one_simulated_cycle": {"about": "Cycle 100 of rev-vdW-DF2's simulation at 325 °C, on each nm². Only the largest amounts are given.", "doses": [{"dose": "Ni(CH2CHCH2)Cp", "gases_given_off_less_taken_up": {"H2(g)": 1.4, "Ni(CH2CHCH2)Cp(g)": -0.4}, "left_after_its_purge": {"C2*": 0.45, "CCHCHCHC*": 0.34, "C*": 0.32, "Ni*": 0.059}, "change_in_solids": {"Ni3Al(s)": 0.28, "Ni5Al3(s)": -0.09}}, {"dose": "AlCl3", "gases_given_off_less_taken_up": {"AlCl3(g)": 0.2, "[AlCl3]2(g)": -0.17, "HCl(g)": 0.032, "H2(g)": 0.0069}, "left_after_its_purge": {"C2*": 0.49, "Cl*": 0.42, "CCHCHCHC*": 0.35, "C*": 0.26, "Ni*": 0.054}, "change_in_solids": {"Ni3Al(s)": -0.17, "Ni5Al3(s)": 0.1}}, {"dose": "H2", "gases_given_off_less_taken_up": {"H2(g)": -1.6, "CpH(g)": 0.61, "HCl(g)": 0.42, "CH4(g)": 0.028, "C2H4(g)": 0.028, "C2H2(g)": 0.013}, "left_after_its_purge": {"Ni*": 0.054}, "change_in_solids": {}}]}, "simulated_window_up_to_400_°C": {"rev-vdW-DF2": "none", "r²SCAN+rVV10": "275 and 325 °C", "optB88-vdW": "none", "RPBE": "none", "agreement": "The functionals disagree on whether there is one.", "rev-vdW-DF2, if every adsorbate crowds every other": "none", "rev-vdW-DF2, if a metal atom can join or leave the film with one halogen, as at a kink": "none", "what the precursor's own deposition leaves of each window if its carbon can also become graphite with no barrier": {"r²SCAN+rVV10": "275 and 325 °C"}, "self-limited growth, without the window's other conditions": {"rev-vdW-DF2": "250 to 400 °C", "r²SCAN+rVV10": "125 to 400 °C", "optB88-vdW": "275 to 400 °C", "RPBE": "none"}}}